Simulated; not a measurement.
{"formula": "K2Ag2GeS4", "space_group": "Fddd", "property": "elastic stiffness", "method": {"name": "r²SCAN, from the stresses under strains of about 1% with the atoms relaxed, at 0 K", "program": "dft", "known_error": "In our tests of r²SCAN on semiconductors and insulators without moments, the bulk modulus was typically 6% from the measured one (167 crystals), and the shear modulus 4%, mostly too high (57)."}, "notes": ["The constants are the independent ones, in Voigt's notation, with x along a and y in the plane of a and b.", "The first three moduli are a polycrystal's, as Hill's means of Reuss's and Voigt's bounds, and they give the sound speeds and the Debye temperature. The hydrostatic bulk modulus is a single crystal's, in the limit of zero pressure. The minimum conductivity is Cahill's estimate of what vibrations alone would carry in the same solid fully disordered, at high temperature, and isn't the crystal's.", "An elastically stable crystal can still have unstable vibrations.", "The remaining notes are on the crystal's structure and ground state.", "The crystal's relaxation began in space group C2/c with 18 atoms in the primitive cell, and ended within 0.03 Å of the higher symmetry of space group Fddd.", "r²SCAN puts Cu's and Ag's filled d levels too high, so such a compound's gap is typically 0.6 to 1.1 eV too narrow, and can close."], "structure": {"origin_choice": 2, "cell": {"a": 6.378, "b": 13.378, "c": 21.075}, "sites": [["K", "16g", 0.125, 0.125, 0.3123], ["Ag", "16g", 0.125, 0.125, 0.5516], ["Ge", "8a", 0.125, 0.125, 0.125], ["S", "32h", 0.0668, 0.273, 0.4357]], "relaxed_in": "r²SCAN", "starting_structure": "a measured one from the Crystallography Open Database"}, "values": {"bulk_modulus_GPa": 24.9, "shear_modulus_GPa": 11.5, "young_modulus_GPa": 29.8, "poisson_ratio": 0.3, "elastically_stable": true, "elastic_constants_GPa": {"C11": 54.1, "C12": 14.8, "C13": 22.4, "C22": 34.5, "C23": 14.2, "C33": 38.9, "C44": 11.5, "C55": 17.4, "C66": 6.5}, "density_g_per_cm3": 3.66, "hydrostatic_bulk_modulus_GPa": 24.1, "bulk_modulus_bounds_GPa": [24.1, 25.6], "shear_modulus_bounds_GPa": [10.8, 12.2], "universal_anisotropy_index": 0.71, "bulk_over_shear_modulus": 2.17, "young_moduli_along_x_y_z_GPa": [39.7, 28.3, 27.5], "linear_compressibilities_along_x_y_z_per_TPa": [7.07, 20.1, 14.3], "longitudinal_sound_speed_km_per_s": 3.31, "transverse_sound_speed_km_per_s": 1.77, "mean_sound_speed_km_per_s": 1.98, "debye_temperature_K": 201, "minimum_lattice_thermal_conductivity_W_per_m_K": 0.45}, "ground_state": {"method": "r²SCAN", "program": "dft", "energy_above_hull_meV_per_atom": 0, "magnetic_order": "none"}, "run_times": {"this_property": ["r²SCAN relaxation in a fixed cell for the elastic constants, 9 runs (18 atoms, 48 k-points): from 9 s (1 step) to 28 s (5 steps) on 16 vCPUs (AMD EPYC), summing to 2.8 min."]}}